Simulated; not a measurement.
{"formula": "BiCrI6", "space_group": "C2", "property": "effective masses", "method": {"name": "r²SCAN+U+rVV10 without spin–orbit coupling or phonons, as the bare bands' conductivity masses, averaged over each edge's carriers at 300 K", "program": "The DFT code and BoltzTraP2 26.3.1", "known_error": "We have no test on magnets, whose masses depend strongly on the functional and the U."}, "notes": ["The layers lie in the ab plane.", "A carrier's mass is the harmonic mean over directions.", "The distance to the next band is the least at one k-point, among the states within 0.1 eV of the edge.", "A density-of-states mass is that of one band with both spins which would hold as many carriers.", "Spin–orbit coupling on its heavy atoms can change the masses markedly.", "The moments are held in their order, which a real crystal may have lost at 300 K. Another order, even of nearly the same energy, can halve or double a heavy mass.", "These masses can depend strongly on the U, and with the same U two codes differed by a quarter in one of our tests. Real carriers in such a crystal may hop as small polarons, which are left out.", "Coordinates of k are in the reciprocal axes of the conventional cell.", "The remaining notes are on the crystal's structure and ground state.", "In our tests on five chlorides and bromides, the gap in r²SCAN with a U was up to 1.5 eV too narrow.", "With spin–orbit coupling a gap in r²SCAN+U+rVV10 is usually too narrow, so it needn't be nearer the real one than the gap without.", "r²SCAN+U+rVV10 can choose the wrong magnetic order, or give one to a crystal that really has none."], "values": {"electron_mass_mₑ": 1.8, "electron_masses_by_direction_mₑ": {"at 9° from [101]": 0.86, "along b": 2.9, "at 8° from [10−1]": 5.7}, "electron_mass_within_layers_mₑ": 2.8, "electron_density_of_states_mass_mₑ": 1.5, "effective_density_of_conduction_states_at_300_K_per_cm3": 4.7e+19, "conduction_bottom_at": "zone-boundary point k = (0, 1, 0.5)", "distance_to_the_next_conduction_band_of_its_spin_eV": 0.15, "distance_to_the_conduction_bottom_of_the_other_spin_eV": 1.71, "hole_mass_mₑ": 1.6, "hole_masses_by_direction_mₑ": {"at 3° from the normal to the bc plane": 1.1, "at 3° from c": 2.0, "along b": 2.2}, "hole_mass_within_layers_mₑ": 1.6, "hole_density_of_states_mass_mₑ": 2.5, "effective_density_of_valence_states_at_300_K_per_cm3": 9.7e+19, "valence_top_at": "near k = (0.17, 0.17, 0.21)", "distance_to_the_next_valence_band_of_its_spin_eV": 0.06, "distance_to_the_valence_top_of_the_other_spin_eV": 0.08}, "structure": {"cell": {"a": 7.299, "b": 12.67, "c": 7.187, "beta": 109.39}, "sites": [["Bi", "2a", 0, 0, 0], ["Cr", "2a", 0, 0.6671, 0], ["I", "4c", 0.2343, 0.817, 0.2489], ["I", "4c", 0.2266, 0.6705, 0.7603], ["I", "4c", 0.2272, 0.5143, 0.2459]], "relaxed_in": "r²SCAN+U+rVV10 (U = 1 eV on Cr)", "starting_structure": "a calculated one from the Open Quantum Materials Database"}, "ground_state": {"method": "r²SCAN+U+rVV10", "program": "dft", "energy_above_hull_meV_per_atom": 24, "magnetic_order": "ferromagnetic"}, "run_times": {"this_property": ["r²SCAN+U+rVV10 single point with band energies, 6 runs (8 atoms, 192 k-points, spin-polarised): from 40 s (bands at 1 k-point) to 98 s (bands at 320 k-points) on 16 vCPUs (Intel Xeon), summing to 6.7 min.", "BoltzTraP2, band interpolation and Boltzmann transport (8 atoms, 10 bands, 583 irreducible k-points): 7 s on 4 vCPUs (Intel Xeon).", "Together these used 1.8 vCPU-hours."]}}